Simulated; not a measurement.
{"formula": "FeAlB", "space_group": "Pmma", "property": "orbital make-up of the electronic states", "method": {"name": "r²SCAN, with Löwdin's projections of the states", "program": "our DFT code", "known_error": "In our tests on 61 crystals, our DFT code and VASP agreed within 0.05 eV on a centre and 1 point on a share nine times in ten, but another choice of orbitals often changes a share by 10 to 60% of itself, and typically moves a centre by 0.1 eV, or by 0.3 for an early metal's d and 0.7 for a metal's p."}, "notes": ["Our DFT code projects the states on free atoms' orbitals, made orthogonal by Löwdin's method, and our own script averages over energy, so counts and shares are approximate.", "A shell's centre is the mean energy of the middle 80% of its filled states, over all its element's atoms, and its marks are the means around their 10% and 90% points. Its count includes its share of the bonds, so a formally empty shell has one too.", "Energies are from the Fermi level, and states are counted down to −12 eV, or −17 for Al 3p and B 2p. A shell may have gaps between its marks, so its centre is a mean and needn't be a level. Weight in a distant band can pull a mark far out, and the centre too.", "Densities of states are of both spins, and are converged to about 5%, except beside narrow peaks and in dips. Those at the Fermi level are averaged over about 0.1 eV, so beside a steep edge they take in its tail.", "The rest of the states lies in shells that aren't named, such as most elements' outer s, or in no orbital, as between the atoms. Most metals' empty p shells aren't projected on, so their neighbours' counts and shares take in part of that weight.", "The remaining notes are on the crystal's structure and ground state.", "r²SCAN puts the magnetic metals Cr, Fe and Co too low in energy beside many of their compounds, so one that has been made can seem unstable, most of all where that element is among its competing phases.", "r²SCAN can give a metal moments that are too large, or that the real one lacks, and can choose the wrong order."], "values": {"filled_shells": {"Fe 3d": {"electrons_per_atom": 7.0, "centre_eV": -2.28, "lower_mark_eV": -4.9, "upper_mark_eV": -0.7}, "Al 3p": {"electrons_per_atom": 2.0, "centre_eV": -5.5, "lower_mark_eV": -11.1, "upper_mark_eV": -1.4}, "B 2p": {"electrons_per_atom": 2.7, "centre_eV": -4.7, "lower_mark_eV": -8.8, "upper_mark_eV": -1.3}}, "states_at_the_fermi_level_per_eV_per_atom": 0.33, "mean_states_per_eV_per_atom_in_ranges_from_the_fermi_level": {"−1.5 to 0 eV": 0.64, "−0.3 to 0 eV": 0.42, "0 to 0.3 eV": 0.32, "0 to 1.5 eV": 0.4}, "shares_at_the_fermi_level_percent": {"Fe 3d": 70, "B 2p": 16, "Al 3p": 6, "the rest": 8}, "states_at_the_fermi_level_per_eV_per_atom_of_its_element": {"Fe 3d": 0.69, "Al 3p": 0.062, "B 2p": 0.15}}, "structure": {"cell": {"a": 9.947, "b": 3.045, "c": 5.765}, "sites": [["Fe", "2e", 0.25, 0, 0.184], ["Fe", "4i", 0.1201, 0, 0.5727], ["Al", "2f", 0.25, 0.5, 0.8455], ["Al", "4j", 0.0522, 0.5, 0.2408], ["B", "2f", 0.25, 0.5, 0.4432], ["B", "4i", 0.0814, 0, 0.9455]], "relaxed_in": "r²SCAN", "starting_structure": "a calculated one from the Alexandria database"}, "ground_state": {"method": "r²SCAN", "program": "our DFT code", "energy_above_hull_meV_per_atom": 135, "magnetic_order": "ferrimagnetic"}, "notes_on_the_results": {"notes": ["Within 1.5 eV of the Fermi level the density of states, per eV and atom and averaged over about 0.1 eV, is highest (0.86) at −1.00 eV. Within 1.5 eV of the Fermi level it is lowest (0.31) at +0.10 eV."]}, "run_times": {"this_property": ["Our DFT code, r²SCAN single point with density of states (18 atoms, 288 k-points, 1,848-point k-mesh for the density of states, spin-polarised): 78 s on 16 vCPUs (AMD EPYC)."]}}